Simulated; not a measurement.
{"material": "amorphous SiO₂/largely crystalline HfO₂ with an oxide layer of 75% B and 25% Ga", "family": "dipole layers between amorphous silica and largely crystalline hafnia", "design": {"dopant": "B", "codopant": "Ga", "share": 25}, "added_cations_1e14_per_cm2": {"B": 5.44, "Ga": 1.81}, "method": "Learned potentials made this structure. NEP89 quenched the two films, and PET-MAD relaxed them, and then, with every mass set to 25 u, melted the middle of the stack at 5000 K, held it at 3200 K for 4.5 ps, cooled it to 1400 K in 9 ps and then to 100 K, and relaxed it. r²SCAN at 500 eV (PAW, Γ point, dipole correction) then relaxed it for up to 12 steps, towards 0.12 eV/Å. Atoms tagged 0 stayed where the potentials put them, and those tagged 2 moved as one body. The undoped stacks' and crystalline oxides' values were calculated beforehand in the DFT code, with the same PAW files. A threshold shift is the vacuum step of a blank, which is the same stack with a layer of HfO₂, less this stack's.", "check_against_measurements": "This method missed its check: for six elements, differences between mean shifts were 0.32 V off, where 0.25 was allowed and predicting no change gives 0.44. That supports a large change's direction, and not its size. The other quantities are unchecked. No measured shift was compared for B. No measured shift was compared for Ga.", "limits": "There is no silicon channel, gate metal or fixed charge, and the layer was put at the interface by hand. The potentials have no explicit long-range electrostatics. PET-MAD's energies favour large dipoles more than r²SCAN's do, so it probably exaggerates differences between layers. The slab's free faces can set its gap. The melt's height is fixed by an assumed volume for each oxide, which the added thickness mostly repeats.", "note": "This is one small glass. Its step scatters from glass to glass by 0.6 to 1.2 V, depending on the layer, so only the mean of many is a prediction. A state's shares are as the DFT code divides it among the atoms, and another division would give other shares.", "zero_of_the_shifts": "The blank only adds HfO₂ to HfO₂, which should shift nothing, yet its vacuum step lies 0.26 ± 0.05 V from that of the stack with no layer, for an unknown cause. So the zero of these shifts is unsure by about that much, and those from the blank were mostly more negative than the measured ones.", "threshold_shift_of_all_cells_V": {"mean": 0.026, "standard_error": 0.08, "cells": 128, "mean_from_the_stack_with_no_layer": 0.29}, "r2SCAN": {"vacuum_step_hafnia_less_silica_eV": -1.088, "slab_gap_eV": 4.532, "highest_filled_state_shares": {"Si": 0.0, "O": 0.93, "Hf": 0.04, "Ga": 0.0, "B": 0.03}, "lowest_empty_state_shares": {"Si": 0.0, "O": 0.4, "Hf": 0.58, "Ga": 0.01, "B": 0.0}, "threshold_shift_V": -0.887, "largest_force_left_eV_per_angstrom": 0.064, "dopants": {"B": {"effective_coordination_number": 2.96, "oxygen_bond_angstrom": 1.372, "share_of_its_oxygens_on_Si": 0.29, "share_of_its_oxygens_on_Hf": 0.47}, "Ga": {"effective_coordination_number": 3.43, "oxygen_bond_angstrom": 1.816, "share_of_its_oxygens_on_Si": 0.14, "share_of_its_oxygens_on_Hf": 0.43}}, "Si_O_Si_bridges": 45, "oxygens_on_one_Si": 6, "O_O_bonds": 0}, "structure_from_the_learned_potentials": {"cell_angstrom": [10.5, 10.5, 29.0], "elements": "Si Si O O O Si O Si Si O O Si O O Si O O O O O O Si O O Si Si Si Si O O O Si O O O O Si O Si O O O O O Si O O O Si O O Si O Si O O Si O O O Si O Si O O O O O Si O Si O O O O Hf O Hf O Hf O O Hf O Hf Hf O O Hf O O O Hf O Hf O Hf O O O Hf O Hf O Hf Hf O Hf O O O O O O O O O O O O Hf O O O O Hf Hf O O Hf O O O Hf Hf Hf O Hf O O Hf O O O O Ga B B O Ga B O O O B O O O O B O O O B", "tags": "01101100010001111011011010111101100111011111110010010011101000001100010021211111222212222112121221111122111221211121212122121212122221222111221111111111111111111111", "positions_angstrom": [[5.265, 9.789, 6.437], [7.589, 5.762, 9.559], [1.356, 6.147, 13.785], [4.364, 3.748, 6.842], [8.682, 5.187, 10.632], [1.457, 4.849, 12.823], [2.082, 4.79, 7.493], [4.171, 7.804, 8.45], [0.012, 1.104, 7.164], [4.817, 10.396, 11.471], [4.382, 6.175, 8.17], [0.307, 8.926, 6.172], [2.952, 1.602, 7.647], [1.262, 1.175, 12.43], [9.41, 8.515, 11.523], [6.675, 1.147, 12.817], [7.53, 3.594, 13.098], [5.263, 8.869, 7.815], [10.173, 2.961, 11.039], [0.013, 9.722, 11.438], [6.665, 4.502, 8.963], [4.076, 8.955, 11.405], [1.855, 2.944, 9.361], [0.81, 10.486, 6.276], [1.518, 10.341, 11.529], [8.231, 9.89, 6.409], [0.224, 7.31, 13.988], [6.645, 7.487, 12.068], [2.994, 4.431, 12.577], [4.956, 10.26, 14.146], [0.596, 0.721, 8.662], [7.727, 2.224, 12.251], [0.637, 3.533, 13.379], [3.448, 6.298, 5.801], [4.139, 8.991, 5.511], [7.812, 8.664, 11.947], [5.131, 0.717, 12.835], [7.324, 2.488, 10.678], [2.056, 1.378, 8.98], [2.577, 9.188, 12.031], [9.38, 8.051, 9.984], [0.704, 8.834, 14.258], [6.698, 6.69, 10.615], [5.334, 4.204, 13.669], [10.134, 4.499, 10.547], [4.174, 2.027, 12.852], [1.498, 8.148, 5.381], [10.365, 4.466, 8.969], [0.093, 2.295, 12.462], [6.758, 9.815, 5.751], [2.825, 8.132, 7.592], [6.099, 3.269, 9.895], [8.307, 6.558, 8.262], [2.994, 7.885, 5.984], [3.963, 8.209, 9.98], [2.4, 0.419, 10.238], [4.371, 3.614, 12.511], [8.932, 0.849, 6.801], [9.937, 7.41, 12.573], [9.318, 9.075, 5.483], [3.603, 5.219, 7.062], [0.397, 2.699, 7.054], [4.455, 2.186, 7.449], [5.073, 0.924, 6.612], [5.046, 3.765, 11.036], [0.784, 5.262, 11.39], [5.297, 2.321, 8.848], [10.45, 8.149, 7.591], [1.056, 3.74, 8.162], [5.082, 8.002, 12.262], [9.045, 8.014, 8.42], [8.076, 9.159, 7.842], [2.131, 5.726, 23.559], [7.346, 7.399, 17.952], [9.127, 5.726, 23.555], [5.679, 8.646, 18.263], [9.295, 4.87, 16.416], [3.857, 6.129, 19.457], [2.069, 1.881, 19.67], [7.452, 0.778, 19.487], [9.12, 2.917, 23.615], [2.126, 0.476, 23.565], [0.378, 1.768, 23.193], [0.382, 0.514, 21.609], [8.955, 3.563, 17.953], [9.133, 9.605, 22.095], [9.132, 0.478, 23.567], [0.377, 3.241, 21.807], [3.879, 7.016, 23.191], [9.144, 7.174, 19.868], [5.562, 4.657, 19.99], [5.628, 8.166, 23.618], [7.336, 6.041, 19.521], [5.624, 0.476, 23.551], [9.04, 8.533, 18.412], [7.386, 0.509, 21.609], [2.13, 4.354, 22.088], [9.003, 4.626, 19.894], [2.331, 4.63, 19.789], [9.258, 1.864, 19.28], [3.918, 0.857, 19.516], [5.676, 9.889, 19.937], [9.124, 4.352, 22.089], [7.365, 5.762, 21.609], [0.306, 5.881, 19.453], [2.355, 8.82, 18.102], [9.353, 1.984, 16.356], [5.622, 4.356, 22.092], [2.131, 2.918, 23.616], [1.922, 7.129, 19.315], [2.129, 8.168, 23.617], [9.788, 6.869, 15.226], [2.221, 9.885, 19.908], [3.966, 2.348, 17.992], [7.383, 8.487, 21.806], [7.472, 9.883, 18.053], [5.624, 5.724, 23.57], [9.099, 9.904, 20.014], [3.867, 0.507, 21.604], [4.435, 5.022, 17.771], [5.629, 9.598, 22.088], [5.621, 2.916, 23.616], [3.951, 7.547, 17.945], [3.88, 8.483, 21.798], [5.65, 8.599, 15.746], [3.874, 1.767, 23.185], [2.128, 3.292, 18.108], [3.876, 3.23, 21.79], [5.718, 1.93, 19.82], [7.378, 7.016, 23.193], [0.382, 8.487, 21.796], [0.383, 5.764, 21.604], [7.371, 3.236, 21.797], [0.417, 0.656, 19.464], [0.382, 7.02, 23.187], [2.13, 9.604, 22.09], [3.883, 5.76, 21.607], [5.657, 3.39, 18.398], [0.303, 9.556, 18.182], [4.325, 5.92, 15.522], [7.374, 1.77, 23.187], [9.134, 8.166, 23.619], [7.189, 2.121, 17.75], [0.355, 4.217, 18.294], [6.937, 0.056, 15.482], [7.539, 1.66, 15.93], [0.05, 1.269, 16.397], [5.858, 9.847, 15.115], [6.657, 3.127, 15.295], [5.537, 7.005, 14.829], [3.776, 5.159, 16.499], [10.152, 6.805, 17.57], [4.027, 10.056, 17.994], [0.27, 0.263, 15.512], [1.02, 9.591, 15.364], [0.921, 1.639, 17.416], [2.624, 4.451, 16.467], [6.756, 6.735, 13.523], [9.149, 1.611, 12.786], [9.751, 6.12, 16.388], [7.244, 4.654, 18.045], [5.611, 7.211, 19.779], [1.971, 9.158, 16.198], [6.535, 3.655, 14.054]]}, "structure_after_r2SCAN": {"cell_angstrom": [10.5, 10.5, 29.0], "elements": "Si Si O O O Si O Si Si O O Si O O Si O O O O O O Si O O Si Si Si Si O O O Si O O O O Si O Si O O O O O Si O O O Si O O Si O Si O O Si O O O Si O Si O O O O O Si O Si O O O O Hf O Hf O Hf O O Hf O Hf Hf O O Hf O O O Hf O Hf O Hf O O O Hf O Hf O Hf Hf O Hf O O O O O O O O O O O O Hf O O O O Hf Hf O O Hf O O O Hf Hf Hf O Hf O O Hf O O O O Ga B B O Ga B O O O B O O O O B O O O B", "tags": "01101100010001111011011010111101100111011111110010010011101000001100010021211111222212222112121221111122111221211121212122121212122221222111221111111111111111111111", "positions_angstrom": [[5.265, 9.789, 6.437], [7.594, 5.759, 9.535], [1.376, 6.159, 13.737], [4.364, 3.748, 6.842], [8.683, 5.212, 10.624], [1.49, 4.85, 12.8], [2.082, 4.79, 7.493], [4.171, 7.804, 8.45], [0.012, 1.104, 7.164], [4.875, 10.396, 11.397], [4.382, 6.175, 8.17], [0.307, 8.926, 6.172], [2.952, 1.602, 7.647], [1.286, 1.204, 12.392], [9.444, 8.579, 11.47], [6.683, 1.26, 12.686], [7.575, 3.686, 12.945], [5.263, 8.869, 7.815], [10.139, 2.978, 11.055], [0.048, 9.776, 11.376], [6.665, 4.502, 8.963], [4.117, 8.966, 11.389], [1.847, 2.941, 9.364], [0.81, 10.486, 6.276], [1.558, 10.364, 11.511], [8.231, 9.89, 6.409], [0.309, 7.387, 13.878], [6.72, 7.538, 11.967], [3.028, 4.433, 12.551], [5.109, 10.307, 14.067], [0.596, 0.721, 8.662], [7.788, 2.289, 12.152], [0.673, 3.541, 13.372], [3.448, 6.298, 5.801], [4.139, 8.991, 5.511], [7.843, 8.754, 11.856], [5.174, 0.752, 12.744], [7.406, 2.495, 10.568], [2.056, 1.378, 8.98], [2.631, 9.228, 12.024], [9.413, 8.058, 9.962], [0.92, 8.861, 14.101], [6.714, 6.752, 10.523], [5.372, 4.124, 13.669], [10.13, 4.514, 10.545], [4.146, 2.003, 12.787], [1.498, 8.148, 5.381], [10.365, 4.466, 8.969], [0.11, 2.309, 12.467], [6.758, 9.815, 5.751], [2.825, 8.132, 7.592], [6.125, 3.259, 9.875], [8.307, 6.558, 8.262], [2.994, 7.885, 5.984], [3.967, 8.195, 9.983], [2.436, 0.425, 10.22], [4.39, 3.593, 12.498], [8.932, 0.849, 6.801], [9.984, 7.47, 12.494], [9.318, 9.075, 5.483], [3.603, 5.219, 7.062], [0.397, 2.699, 7.054], [4.455, 2.186, 7.449], [5.073, 0.924, 6.612], [5.103, 3.746, 11.041], [0.807, 5.25, 11.368], [5.297, 2.321, 8.848], [10.45, 8.149, 7.591], [1.056, 3.74, 8.162], [5.149, 8.025, 12.246], [9.045, 8.014, 8.42], [8.076, 9.159, 7.842], [2.553, 5.868, 23.282], [7.765, 7.497, 17.69], [9.548, 5.868, 23.278], [6.1, 8.753, 18.0], [9.685, 4.94, 16.145], [4.28, 6.234, 19.172], [2.461, 1.979, 19.41], [7.854, 0.89, 19.216], [9.542, 3.059, 23.338], [2.547, 0.618, 23.288], [0.8, 1.91, 22.916], [0.803, 0.656, 21.332], [9.368, 3.657, 17.696], [9.555, 9.747, 21.818], [9.553, 0.619, 23.29], [0.799, 3.382, 21.53], [4.3, 7.158, 22.914], [9.558, 7.3, 19.619], [5.951, 4.776, 19.69], [6.05, 8.308, 23.341], [7.755, 6.152, 19.253], [6.046, 0.618, 23.274], [9.454, 8.637, 18.153], [7.808, 0.651, 21.332], [2.551, 4.496, 21.811], [9.423, 4.751, 19.628], [2.737, 4.747, 19.523], [9.675, 1.968, 19.018], [4.33, 0.977, 19.239], [6.093, 10.021, 19.661], [9.546, 4.493, 21.812], [7.786, 5.904, 21.332], [0.732, 5.988, 19.191], [2.78, 8.931, 17.815], [9.715, 2.076, 16.078], [6.043, 4.498, 21.815], [2.553, 3.06, 23.339], [2.336, 7.236, 19.009], [2.55, 8.31, 23.34], [9.838, 7.084, 15.124], [2.64, 9.992, 19.622], [4.349, 2.46, 17.738], [7.805, 8.628, 21.529], [7.893, 9.99, 17.783], [6.046, 5.866, 23.293], [9.516, 10.023, 19.739], [4.288, 0.649, 21.327], [4.804, 5.128, 17.448], [6.051, 9.739, 21.811], [6.043, 3.058, 23.339], [4.376, 7.662, 17.682], [4.302, 8.624, 21.521], [5.994, 8.711, 15.597], [4.295, 1.909, 22.908], [2.497, 3.368, 17.856], [4.298, 3.372, 21.514], [6.121, 2.061, 19.538], [7.8, 7.157, 22.916], [0.803, 8.628, 21.519], [0.805, 5.905, 21.327], [7.793, 3.378, 21.52], [0.819, 0.748, 19.192], [0.803, 7.162, 22.91], [2.552, 9.746, 21.813], [4.305, 5.901, 21.33], [6.049, 3.5, 18.09], [0.719, 9.642, 17.908], [4.453, 6.116, 15.258], [7.796, 1.912, 22.91], [9.556, 8.308, 23.342], [7.596, 2.204, 17.515], [0.752, 4.319, 18.046], [7.199, 0.193, 15.229], [7.892, 1.751, 15.702], [0.412, 1.366, 16.133], [6.115, 9.96, 14.954], [6.912, 3.228, 15.211], [5.716, 7.166, 14.643], [4.053, 5.261, 16.227], [10.535, 6.863, 17.346], [4.442, 10.175, 17.715], [0.617, 0.347, 15.261], [1.349, 9.663, 15.134], [1.29, 1.744, 17.138], [2.944, 4.499, 16.201], [6.918, 6.744, 13.371], [9.158, 1.648, 12.816], [10.021, 6.223, 16.196], [7.667, 4.742, 17.802], [6.03, 7.324, 19.508], [2.369, 9.268, 15.903], [6.642, 3.699, 13.968]]}, "run_times": ["melt and quench of 2 cells with the learned potential PET-MAD, 64 runs (164 atoms): 2,203 to 5,410 s each on 4 vCPUs (AMD EPYC, Intel Xeon).", "r²SCAN relaxation, 128 runs (164 atoms): 99 to 746 s each on 16 vCPUs (AMD EPYC, Intel Xeon).", "HSE06 single point, 4 runs (164 atoms): 382 to 985 s each on 16 vCPUs (AMD EPYC, Intel Xeon)."]}